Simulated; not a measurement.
{"formula": "Sc4Pd2AgGa", "space_group": "R-3m", "property": "optical response and colour of a metal", "method": {"name": "r²SCAN", "program": "dft", "known_error": "In our tests on 21 metals, its reflectance near 633 nm missed the measured one by 4 percentage points in the median, but by 19 to 28 in copper, TiN and AuAl₂, and in an earlier test by 38 in VN."}, "notes": ["The spectrum is that of independent particles, without local fields or spin–orbit coupling. The free electrons' damping isn't calculated, but taken as 0.1 eV. The transitions between bands are smeared by 0.1 eV, and their lifetimes, which would smooth peaks and dips, are left out.", "A reflectance is a flat surface's at normal incidence, and the colour is that of its mirror reflection in daylight. They and ε are means over polarisations. The film is free-standing and has that mean ε, and the sunlight is AM1.5G. The sphere is far smaller than the wavelength, and a value for a range is a mean over photon energy. The dip is the lowest clear local minimum from 390 to 750 nm, and its place is only rough.", "The lowest plasmon is taken as the first energy at which ε₁ rises through zero with an ε₂ under 2, or under 5 if that zero is sharp. The strongest peak of energy loss can lie far higher. Over 8 eV ε₁ often grazes zero, so the plasmon can be many eV wide, and another zero could have counted. Its energy hasn't been tested against measurement."], "structure": {"cell": {"a": 4.713, "c": 23.246}, "sites": [["Sc", "6c", 0, 0, 0.1252], ["Sc", "6c", 0, 0, 0.376], ["Pd", "6c", 0, 0, 0.2475], ["Ag", "3a", 0, 0, 0], ["Ga", "3b", 0, 0, 0.5]], "relaxed_in": "r²SCAN", "starting_structure": "a calculated one from the Alexandria database"}, "values": {"unscreened_plasma_energy_of_free_electrons_eV": 4.49, "least_unscreened_plasma_energy_over_polarisations_eV": 4.27, "polarisation_of_plasmon_and_onset": "none, as they are those of the mean ε", "lowest_plasmon_eV": 12.43, "interband_onset_eV": null, "reflectance_percent": {"450 nm": 31, "550 nm": 34, "633 nm": 44, "650 nm": 46}, "permittivity_at_633_nm": {"ε1": -2.1, "ε2": 7.5}, "dip_in_reflectance": {"wavelength_nm": 410, "reflectance_percent": 30}, "interband_ε2": {"0.5 eV": 90, "0.75 eV": 29, "1 eV": 13, "1.25 eV": 8.5, "1.5 eV": 7.5, "2 eV": 7.0, "3 eV": 7.0, "5 eV": 12}, "plasmonic_quality_−ε1/ε2_at_633_nm": 0.28, "colour_CIELAB": {"L*": 66, "a*": 7, "b*": 6, "C*": 9}, "sunlight_absorbed_by_an_opaque_piece_percent": 43, "daylight_through_a_10_nm_film_percent": 51, "width_of_hyperbolic_range_eV": 0.0, "absorption_of_a_small_sphere_in_water_um2_per_um3": {"400 to 700 nm": 24, "700 to 1350 nm": 10}, "mean_interband_ε2_from_800_to_2500_nm": 22}, "ground_state": {"method": "r²SCAN", "program": "dft", "energy_above_hull_meV_per_atom": 27, "magnetic_order": "none"}, "notes_on_the_results": {"notes": ["The free electrons' plasma energy is 4.49 eV (4.6 across c and 4.3 along c). The mean ε₁ first rises through zero at 2.18 eV, but with an ε₂ of 7.0 that is too damped to count as a plasmon. The lowest zero that is sharp, or has little loss, is the plasmon at 12.43 eV.", "Up to 8 eV, the mean ε₂ of the transitions between bands has a local peak of 13 at 5.1 eV. It is already over 1 at 0.3 eV, the lowest energy that is looked at, so no onset is given. A clear window, in which it stays under 1 just above the plasmon, is looked for only where the plasmon lies under 5 eV.", "At 633 nm, depending on the polarisation, it reflects 46% across c and 41% along c, a contrast of 5 points.", "Between 0.5 and 5 eV, a small sphere of it in water absorbs with its most prominent peak at 2.04 eV, where its cross-section for each volume is 28 μm² per μm³ and ε is −1.6 + 7.1i for the polarisation that absorbs most. By 5 eV that cross-section has risen further, to 39. The sphere's plasmon needs ε₁ near −3.5 and a small ε₂.", "From 2.08 eV to 2.21 eV, ε₁ is negative for one polarisation and positive for another. But to count as hyperbolic it has to be larger in size than ε₂ in both, and no such range is 0.05 eV wide. Within that stretch it comes nearest at 2.16 eV, where ε is −0.47 + 6.8i across c and 0.53 + 7.4i along c."]}, "run_times": {"this_property": ["r²SCAN single point with independent-particle optics (8 atoms, 500 k-points, 131 bands, k·p interpolation between the k-points): 77 s on 4 vCPUs (AMD EPYC)."]}}